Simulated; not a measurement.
{"series": "Wet etching of Si(BH₃⁻)(SiH₃)(OH)–H, with 3 further water molecules", "what_changes": "the etchant", "about": "These values are gathered from the members' own records, and the series may have further members that aren't given here. A pair of members is compared in the methods that have both. The methods disagree on it if two put it in opposite orders, each by more than any stated margin, and it's otherwise too close to tell if one is within that margin. Signs are counted likewise. A percentage is null where the mean size is within the margin. Agreement between methods doesn't show that they're right.", "quantities": [{"quantity": "the free-energy barrier at 25 °C, in kJ/mol, as the largest rise from the separate reactants, their complex or an intermediate", "methods_and_checks": ["Each cluster is a free molecule, whose name gives the bond that breaks after a dash, or as atoms 1 and 2 of its SMILES, and one step's rate isn't a film's etch rate. The functionals' values are def2-TZVPD single points by PySCF 2.15.1, in SMD water unless another continuum is named, on B3LYP-D4's structures, which a learned potential proposed, and with B3LYP-D4's vibrations. Any CCSD(T) is Psi4 1.11's DLPNO, with MP2's correction to the basis limit and ωB97M-V's solvation. The separate reactants are the cluster alone, and the etchant with its waters, each at 1 mol/L but for water, which is pure. Every method's barrier is along the path whose top is the lowest found by ωB97M-V, though it may start from a minimum beside that path, and every method's highest free energy is on that same path, which needn't be the lowest by the other methods. These calculations missed their check against measurements. ωB97M-V's barriers are 13 kJ/mol (17%) off on average for molecules in water, and order 49 of 53 clearly different pairs rightly, but its differences are about as far off as the measured ones are large. Against films' etch rates it's 27 kJ/mol (30%) off for Si, Ge and their compounds, and 44 (54%) too low for metals' oxides. It orders only 24 of 35 clear pairs of films rightly, and wrongly makes nitride faster than silica in dilute HF, and Ge slower than Si in H₂O₂.", {"for": ["OH⁻"], "about": "Water's own path also runs in such a bath, so a barrier above water's doesn't mean that this etchant slows the step."}, {"for": ["H₂O₂, as an oxidant", "HO₂⁻, as an oxidant", "peracetic acid, as an oxidant"], "about": "In our oxidations by peroxides, ωB97M-V is on average 14 kJ/mol (about 12% of the barrier) above CCSD(T) at 100 highest saddles whose O–O is over 1.7 Å, by up to 49, but on average level with it at 292 shorter ones. So a barrier with a long O–O is probably too high, and its choice between two mechanisms with unlike O–O lengths is unreliable."}, {"for": ["H₂O₂, as an oxidant", "HO₂⁻, as an oxidant", "peracetic acid, as an oxidant"], "about": "The products' complex is the lowest oxidised form that was found, which may lie further steps beyond the last saddle."}], "members": [{"member": "water", "note": "Direct.", "ωB97M-V": 147.9, "PBE0-D3(BJ)": 135.4, "r²SCAN-D4": 126.0, "LC-ωPBE-D3(BJ)": 148.3, "CCSD(T)": 163.7, "ωB97M-V in C-PCM": 152.9}, {"member": "OH⁻", "note": "Associative. Its record lists a doubt.", "ωB97M-V": 76.0, "PBE0-D3(BJ)": 77.6, "r²SCAN-D4": 71.6, "LC-ωPBE-D3(BJ)": 85.1, "CCSD(T)": 85.5, "ωB97M-V in C-PCM": 74.6}, {"member": "HF", "note": "Associative.", "ωB97M-V": 109.4, "PBE0-D3(BJ)": 105.6, "r²SCAN-D4": 94.6, "LC-ωPBE-D3(BJ)": 110.9, "CCSD(T)": 123.3, "ωB97M-V in C-PCM": 122.7}, {"member": "F⁻", "note": "Associative. Its record lists a doubt.", "ωB97M-V": 105.3, "PBE0-D3(BJ)": 110.8, "r²SCAN-D4": 103.3, "LC-ωPBE-D3(BJ)": 115.9, "CCSD(T)": 116.6, "ωB97M-V in C-PCM": 108.4}, {"member": "HF₂⁻", "note": "Direct. Its record lists a doubt.", "ωB97M-V": 105.7, "PBE0-D3(BJ)": 106.6, "r²SCAN-D4": 93.5, "LC-ωPBE-D3(BJ)": 112.4, "CCSD(T)": 120.7, "ωB97M-V in C-PCM": 109.3}, {"member": "H₂O₂, as an oxidant", "note": "Oxidation in one step. Its record lists a doubt.", "ωB97M-V": 142.7, "PBE0-D3(BJ)": 111.3, "r²SCAN-D4": 71.2, "LC-ωPBE-D3(BJ)": 165.4, "CCSD(T)": 126.5, "ωB97M-V in C-PCM": 138.9}, {"member": "HO₂⁻, as an oxidant", "note": "Oxidation in several steps. Its record lists a doubt.", "ωB97M-V": 105.6, "PBE0-D3(BJ)": 97.4, "r²SCAN-D4": 65.9, "LC-ωPBE-D3(BJ)": 132.1, "CCSD(T)": 99.2, "ωB97M-V in C-PCM": 100.5}, {"member": "peracetic acid, as an oxidant", "note": "Oxidation in one step. Its record lists a doubt.", "ωB97M-V": 104.4, "PBE0-D3(BJ)": 80.7, "r²SCAN-D4": 45.9, "LC-ωPBE-D3(BJ)": 125.8, "ωB97M-V in C-PCM": 106.5}], "agreement": {"margin": 4.0, "all methods": {"on_each_member's_sign": {"agree": 8, "disagree": 0}, "on_each_pair's_order": {"agree": 11, "disagree": 15, "too_close_to_tell": 2}}, "PBE0-D3(BJ) against ωB97M-V": {"on_each_member's_sign": {"agree": 8, "disagree": 0}, "on_each_pair's_order": {"agree": 17, "disagree": 1, "too_close_to_tell": 10}, "mean_difference": -8.95, "mean_absolute_difference_as_percent_of_the_mean_size": 9.8, "mean_absolute_difference_in_changes_between_members_as_percent_of_their_mean_size": 60.7}, "r²SCAN-D4 against ωB97M-V": {"on_each_member's_sign": {"agree": 8, "disagree": 0}, "on_each_pair's_order": {"agree": 13, "disagree": 6, "too_close_to_tell": 9}, "mean_difference": -28.1, "mean_absolute_difference_as_percent_of_the_mean_size": 25.1, "mean_absolute_difference_in_changes_between_members_as_percent_of_their_mean_size": 119.7}, "LC-ωPBE-D3(BJ) against ωB97M-V": {"on_each_member's_sign": {"agree": 8, "disagree": 0}, "on_each_pair's_order": {"agree": 17, "disagree": 3, "too_close_to_tell": 8}, "mean_difference": 12.4, "mean_absolute_difference_as_percent_of_the_mean_size": 11.0, "mean_absolute_difference_in_changes_between_members_as_percent_of_their_mean_size": 47.3}, "ωB97M-V in C-PCM against ωB97M-V": {"on_each_member's_sign": {"agree": 8, "disagree": 0}, "on_each_pair's_order": {"agree": 20, "disagree": 0, "too_close_to_tell": 8}, "mean_difference": 2.1, "mean_absolute_difference_as_percent_of_the_mean_size": 4.2, "mean_absolute_difference_in_changes_between_members_as_percent_of_their_mean_size": 26.7}, "CCSD(T) against ωB97M-V": {"on_each_member's_sign": {"agree": 7, "disagree": 0}, "on_each_pair's_order": {"agree": 15, "disagree": 0, "too_close_to_tell": 6}, "mean_difference": 6.13, "mean_absolute_difference_as_percent_of_the_mean_size": 11.1, "mean_absolute_difference_in_changes_between_members_as_percent_of_their_mean_size": 48.7}}}, {"quantity": "the path's highest free energy above the separate reactants at 25 °C, in kJ/mol", "methods_and_checks": ["Each cluster is a free molecule, whose name gives the bond that breaks after a dash, or as atoms 1 and 2 of its SMILES, and one step's rate isn't a film's etch rate. The functionals' values are def2-TZVPD single points by PySCF 2.15.1, in SMD water unless another continuum is named, on B3LYP-D4's structures, which a learned potential proposed, and with B3LYP-D4's vibrations. Any CCSD(T) is Psi4 1.11's DLPNO, with MP2's correction to the basis limit and ωB97M-V's solvation. The separate reactants are the cluster alone, and the etchant with its waters, each at 1 mol/L but for water, which is pure. Every method's barrier is along the path whose top is the lowest found by ωB97M-V, though it may start from a minimum beside that path, and every method's highest free energy is on that same path, which needn't be the lowest by the other methods. These calculations missed their check against measurements. ωB97M-V's barriers are 13 kJ/mol (17%) off on average for molecules in water, and order 49 of 53 clearly different pairs rightly, but its differences are about as far off as the measured ones are large. Against films' etch rates it's 27 kJ/mol (30%) off for Si, Ge and their compounds, and 44 (54%) too low for metals' oxides. It orders only 24 of 35 clear pairs of films rightly, and wrongly makes nitride faster than silica in dilute HF, and Ge slower than Si in H₂O₂.", {"for": ["OH⁻"], "about": "Water's own path also runs in such a bath, so a barrier above water's doesn't mean that this etchant slows the step."}, {"for": ["H₂O₂, as an oxidant", "HO₂⁻, as an oxidant", "peracetic acid, as an oxidant"], "about": "In our oxidations by peroxides, ωB97M-V is on average 14 kJ/mol (about 12% of the barrier) above CCSD(T) at 100 highest saddles whose O–O is over 1.7 Å, by up to 49, but on average level with it at 292 shorter ones. So a barrier with a long O–O is probably too high, and its choice between two mechanisms with unlike O–O lengths is unreliable."}, {"for": ["H₂O₂, as an oxidant", "HO₂⁻, as an oxidant", "peracetic acid, as an oxidant"], "about": "The products' complex is the lowest oxidised form that was found, which may lie further steps beyond the last saddle."}], "members": [{"member": "water", "ωB97M-V": 147.9, "PBE0-D3(BJ)": 135.4, "r²SCAN-D4": 126.0, "LC-ωPBE-D3(BJ)": 148.3, "CCSD(T)": 163.7, "ωB97M-V in C-PCM": 152.9}, {"member": "OH⁻", "ωB97M-V": 76.0, "PBE0-D3(BJ)": 77.6, "r²SCAN-D4": 71.6, "LC-ωPBE-D3(BJ)": 85.1, "CCSD(T)": 85.5, "ωB97M-V in C-PCM": 74.6}, {"member": "HF", "ωB97M-V": 109.4, "PBE0-D3(BJ)": 105.6, "r²SCAN-D4": 94.6, "LC-ωPBE-D3(BJ)": 110.9, "CCSD(T)": 123.3, "ωB97M-V in C-PCM": 122.7}, {"member": "F⁻", "ωB97M-V": 105.3, "PBE0-D3(BJ)": 110.8, "r²SCAN-D4": 103.3, "LC-ωPBE-D3(BJ)": 115.9, "CCSD(T)": 116.6, "ωB97M-V in C-PCM": 108.4}, {"member": "HF₂⁻", "ωB97M-V": 105.7, "PBE0-D3(BJ)": 106.6, "r²SCAN-D4": 93.5, "LC-ωPBE-D3(BJ)": 112.4, "CCSD(T)": 120.7, "ωB97M-V in C-PCM": 109.3}, {"member": "H₂O₂, as an oxidant", "ωB97M-V": 142.7, "PBE0-D3(BJ)": 111.3, "r²SCAN-D4": 71.2, "LC-ωPBE-D3(BJ)": 165.4, "CCSD(T)": 126.5, "ωB97M-V in C-PCM": 138.9}, {"member": "HO₂⁻, as an oxidant", "ωB97M-V": 105.6, "PBE0-D3(BJ)": 97.4, "r²SCAN-D4": 65.9, "LC-ωPBE-D3(BJ)": 132.1, "CCSD(T)": 99.2, "ωB97M-V in C-PCM": 100.5}, {"member": "peracetic acid, as an oxidant", "ωB97M-V": 104.4, "PBE0-D3(BJ)": 80.7, "r²SCAN-D4": 45.9, "LC-ωPBE-D3(BJ)": 125.8, "ωB97M-V in C-PCM": 106.5}], "agreement": {"margin": 4.0, "all methods": {"on_each_member's_sign": {"agree": 8, "disagree": 0}, "on_each_pair's_order": {"agree": 11, "disagree": 15, "too_close_to_tell": 2}}, "PBE0-D3(BJ) against ωB97M-V": {"on_each_member's_sign": {"agree": 8, "disagree": 0}, "on_each_pair's_order": {"agree": 17, "disagree": 1, "too_close_to_tell": 10}, "mean_difference": -8.95, "mean_absolute_difference_as_percent_of_the_mean_size": 9.8, "mean_absolute_difference_in_changes_between_members_as_percent_of_their_mean_size": 60.7}, "r²SCAN-D4 against ωB97M-V": {"on_each_member's_sign": {"agree": 8, "disagree": 0}, "on_each_pair's_order": {"agree": 13, "disagree": 6, "too_close_to_tell": 9}, "mean_difference": -28.1, "mean_absolute_difference_as_percent_of_the_mean_size": 25.1, "mean_absolute_difference_in_changes_between_members_as_percent_of_their_mean_size": 119.7}, "LC-ωPBE-D3(BJ) against ωB97M-V": {"on_each_member's_sign": {"agree": 8, "disagree": 0}, "on_each_pair's_order": {"agree": 17, "disagree": 3, "too_close_to_tell": 8}, "mean_difference": 12.4, "mean_absolute_difference_as_percent_of_the_mean_size": 11.0, "mean_absolute_difference_in_changes_between_members_as_percent_of_their_mean_size": 47.3}, "ωB97M-V in C-PCM against ωB97M-V": {"on_each_member's_sign": {"agree": 8, "disagree": 0}, "on_each_pair's_order": {"agree": 20, "disagree": 0, "too_close_to_tell": 8}, "mean_difference": 2.1, "mean_absolute_difference_as_percent_of_the_mean_size": 4.2, "mean_absolute_difference_in_changes_between_members_as_percent_of_their_mean_size": 26.7}, "CCSD(T) against ωB97M-V": {"on_each_member's_sign": {"agree": 7, "disagree": 0}, "on_each_pair's_order": {"agree": 15, "disagree": 0, "too_close_to_tell": 6}, "mean_difference": 6.13, "mean_absolute_difference_as_percent_of_the_mean_size": 11.1, "mean_absolute_difference_in_changes_between_members_as_percent_of_their_mean_size": 48.7}}}, {"quantity": "the free energy of the whole reaction with the neutral reagent, between separate molecules with no explicit water at 25 °C, in kJ/mol", "methods_and_checks": ["Each cluster is a free molecule, whose name gives the bond that breaks after a dash, or as atoms 1 and 2 of its SMILES, and one step's rate isn't a film's etch rate. The functionals' values are def2-TZVPD single points by PySCF 2.15.1, in SMD water unless another continuum is named, on B3LYP-D4's structures, which a learned potential proposed, and with B3LYP-D4's vibrations. Any CCSD(T) is Psi4 1.11's DLPNO, with MP2's correction to the basis limit and ωB97M-V's solvation. The separate reactants are the cluster alone, and the etchant with its waters, each at 1 mol/L but for water, which is pure.", "Against eight measured equilibria, ωB97M-V's net reactions are 28 kJ/mol (109%) too favourable for the four in which HF replaces a borate's OH, and 6 (47%) off on average for the rest.", {"for": ["HF"], "about": "Against the NBS tables (Wagman et al., J. Phys. Chem. Ref. Data 11, Suppl. 2, 1982), ωB97M-V in SMD hydrates a lone HF 14 kJ/mol (43%) too weakly, and a water 4 kJ/mol (16%) too strongly, which by itself makes the side with HF too high."}], "members": [{"member": "water", "ωB97M-V": -75.2, "PBE0-D3(BJ)": -66.7, "r²SCAN-D4": -78.7, "LC-ωPBE-D3(BJ)": -70.8, "CCSD(T)": -72.8, "ωB97M-V in C-PCM": -81.4}, {"member": "HF", "ωB97M-V": -121.1, "PBE0-D3(BJ)": -110.6, "r²SCAN-D4": -125.8, "LC-ωPBE-D3(BJ)": -115.9, "CCSD(T)": -117.8, "ωB97M-V in C-PCM": -126.5}, {"member": "H₂O₂, as an oxidant", "ωB97M-V": -432.7, "PBE0-D3(BJ)": -425.0, "r²SCAN-D4": -427.9, "LC-ωPBE-D3(BJ)": -432.8, "CCSD(T)": -443.2, "ωB97M-V in C-PCM": -429.0}, {"member": "peracetic acid, as an oxidant", "ωB97M-V": -436.1, "PBE0-D3(BJ)": -426.0, "r²SCAN-D4": -421.8, "LC-ωPBE-D3(BJ)": -437.2, "CCSD(T)": -443.8, "ωB97M-V in C-PCM": -430.4}], "agreement": {"margin": 4.0, "all methods": {"on_each_member's_sign": {"agree": 4, "disagree": 0}, "on_each_pair's_order": {"agree": 5, "disagree": 1}}, "PBE0-D3(BJ) against ωB97M-V": {"on_each_member's_sign": {"agree": 4, "disagree": 0}, "on_each_pair's_order": {"agree": 5, "disagree": 0, "too_close_to_tell": 1}, "mean_difference": 9.2, "mean_absolute_difference_as_percent_of_the_mean_size": 3.5, "mean_absolute_difference_in_changes_between_members_as_percent_of_their_mean_size": 0.7}, "r²SCAN-D4 against ωB97M-V": {"on_each_member's_sign": {"agree": 4, "disagree": 0}, "on_each_pair's_order": {"agree": 5, "disagree": 0, "too_close_to_tell": 1}, "mean_difference": 2.73, "mean_absolute_difference_as_percent_of_the_mean_size": 2.6, "mean_absolute_difference_in_changes_between_members_as_percent_of_their_mean_size": 4.7}, "LC-ωPBE-D3(BJ) against ωB97M-V": {"on_each_member's_sign": {"agree": 4, "disagree": 0}, "on_each_pair's_order": {"agree": 5, "disagree": 0, "too_close_to_tell": 1}, "mean_difference": 2.1, "mean_absolute_difference_as_percent_of_the_mean_size": 1.0, "mean_absolute_difference_in_changes_between_members_as_percent_of_their_mean_size": 1.7}, "CCSD(T) against ωB97M-V": {"on_each_member's_sign": {"agree": 4, "disagree": 0}, "on_each_pair's_order": {"agree": 5, "disagree": 0, "too_close_to_tell": 1}, "mean_difference": -3.12, "mean_absolute_difference_as_percent_of_the_mean_size": 2.2, "mean_absolute_difference_in_changes_between_members_as_percent_of_their_mean_size": 3.7}, "ωB97M-V in C-PCM against ωB97M-V": {"on_each_member's_sign": {"agree": 4, "disagree": 0}, "on_each_pair's_order": {"agree": 5, "disagree": 0, "too_close_to_tell": 1}, "mean_difference": -0.55, "mean_absolute_difference_as_percent_of_the_mean_size": 2.0, "mean_absolute_difference_in_changes_between_members_as_percent_of_their_mean_size": 3.2}}}]}